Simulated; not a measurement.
{"formula": "Pd2Si", "space_group": "P-62m", "property": "relaxed structure and formation energy", "method": {"name": "r²SCAN", "program": "dft", "known_error": "On alloys and other crystals with few anions or none in our tests, it missed measured formation enthalpies by 0.05 eV per atom and volumes by 1.5% on average."}, "notes": ["A learned potential took the relaxation's first steps, and DFT finished it. No distortion of lower symmetry was looked for, except any that an order of spins or orbitals brings, so the crystal may be unstable against one.", "The hull is built from a list of measured and predicted phases of these elements, in the same method. Most of those were relaxed by a learned potential and then loosely by DFT, which in a few left the potential's cell as it was.", "In our tests the cohesive energies of 22 transition metals missed by 0.4 eV per atom on average, and a compound carries its elements' errors in proportion.", "The states at the Fermi level are averaged over about 0.1 eV.", "A label such as Pd1 counts that element's sites, in the structure's order.", "The formation energy is relative to fcc Pd (ferromagnetic in r²SCAN, unlike the real metal; the moments lower it by about 10 meV per atom) and diamond Si."], "caution": "Some of these results are doubtful; see the notes after them.", "structure": {"cell": {"a": 6.464, "c": 3.509}, "sites": [["Pd", "3f", 0.3937, 0, 0], ["Pd", "3g", 0.7354, 0, 0.5], ["Si", "1a", 0, 0, 0], ["Si", "2d", "1/3", "2/3", 0.5]], "relaxed_in": "r²SCAN", "before_relaxation": {"source": "a measured one from the Crystallography Open Database", "space_group": "P-62m", "cell": {"a": 6.496, "c": 3.433}, "sites": [["Pd", "3f", 0.3938, 0, 0], ["Pd", "3g", 0.7364, 0, 0.5], ["Si", "1a", 0, 0, 0], ["Si", "2d", "1/3", "2/3", 0.5]]}}, "values": {"formation_energy_eV_per_atom": -0.683, "energy_above_hull_meV_per_atom": 0, "cohesive_energy_eV_per_atom": 4.97, "band_gap_eV": 0.0, "states_at_fermi_level_per_eV_per_atom": 0.19, "unenhanced_sommerfeld_coefficient_mJ_per_K2_per_mol_of_atoms": 0.46, "density_g_per_cm3": 9.45, "volume_Å3_per_atom": 14.11, "magnetic_order": "none", "dimensions_of_bonding": 3, "is_polar": false, "nearest_neighbours_Å": {"Pd–Si": 2.41}, "neighbours": {"Pd1": "5 Si (1 at 2.54 and 4 at 2.65 Å) and 6 Pd (2 at 2.82 and 4 at 2.85 Å)", "Pd2": "4 Si (2 at 2.41 and 2 at 2.45 Å) and 8 Pd (2 at 2.82, 4 at 2.85 and 2 at 2.96 Å) [distorted cuboctahedron]", "Si1": "9 Pd (6 at 2.45 and 3 at 2.54 Å) [tricapped trigonal prism]", "Si2": "9 Pd (3 at 2.41 and 6 at 2.65 Å)"}, "shortest_distances_of_other_pairs_Å": {"Si–Si": 3.51}, "lowest_mixture_of_other_formulas": [{"formula": "Pd5Si2", "space_group": "C2/c", "share_of_atoms": 0.718, "formation_energy_eV_per_atom": -0.599, "structure_is_from": "Alexandria"}, {"formula": "Pd6Si5", "space_group": "P2_1/m", "share_of_atoms": 0.282, "formation_energy_eV_per_atom": -0.533, "structure_is_by_analogy": true}], "energy_above_that_mixture_meV_per_atom": -102}, "measured": ["Measured at an unlisted temperature: a = 6.496 Å and c = 3.433 Å (Acta Chemica Scandinavica 20, 2381, 1966; COD 9017376). The relaxed volume is 1.2% larger. In the measured cell, the relaxed fractional coordinates put every atom within 0.01 Å of its measured place.", "The measured linear thermal expansion is 1.6 × 10⁻⁶/K, along c, from room temperature to about 1,000 K, by x-ray diffraction, on a powder (Geenen et al., 2016). Expansion usually quickens as a crystal warms, so a value that takes in higher temperatures tends to lie above the one at 300 K.", "The measured linear thermal expansion is 19.4 × 10⁻⁶/K, in the basal plane, from room temperature to about 1,000 K, by x-ray diffraction, on a powder (Geenen et al., 2016). Expansion usually quickens as a crystal warms, so a value that takes in higher temperatures tends to lie above the one at 300 K.", "Measured: Sommerfeld coefficient 0.553 mJ/(K²·mol of atoms) (low-temperature specific heat).", "Measured: band gap 0 eV (a metal, no gap).", "Measured: density 9.59 g/cm³.", "Measured: density 9.589 g/cm³ (Fe2P type, X-ray density).", "Measured: density 9.6 g/cm³.", "Measured: formation enthalpy -0.828 eV/atom (298 K).", "Measured: formation enthalpy -240.2 kJ/mol.", "Measured: formation enthalpy -240 kJ/mol (298 K).", "Measured: volume 13.94 Å³/atom (diffraction)."], "notes_on_the_results": {"notes": ["Another structure of this formula, one built by analogy with a form of Pd₂Sn, in space group Pnma, lies 2 meV per atom above the crystal, which counts as a tie, and has nearly the same volume.", "The relaxed crystal is itself among the listed phases, one from the Materials Project, and the Materials Project or the COD lists a sample in its space group.", "No lower state came from starting with parallel spins.", "Its electrons could fill whole bands, but these overlap the next by at least 1.77 eV."]}, "run_times": {"relaxation_and_ground_state": ["r²SCAN single point, 5 runs (9 atoms): from 7 s (360 k-points, light settings) to 76 s (360 k-points, spin-polarised, light settings) on 4 vCPUs, summing to 3.0 min.", "r²SCAN relaxation (9 atoms, 396 k-points, 5 steps): 95 s on 4 vCPUs (Intel Xeon).", "r²SCAN single point with band energies (9 atoms, 396 k-points, bands at 158 k-points): 34 s on 4 vCPUs (AMD EPYC).", "Together these used 21 vCPU-minutes."]}}